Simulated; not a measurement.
{"formula": "Nd2Rh3Ge5", "space_group": "Ibam", "property": "orbital make-up of the electronic states", "method": {"name": "r²SCAN, with Löwdin's projections of the states", "program": "our DFT code", "known_error": "In our tests on 61 crystals, our DFT code and VASP agreed within 0.05 eV on a centre and 1 point on a share nine times in ten, but another choice of orbitals often changes a share by 10 to 60% of itself, and typically moves a centre by 0.1 eV, or by 0.3 for an early metal's d and 0.7 for a metal's p."}, "notes": ["Our DFT code projects the states on free atoms' orbitals, made orthogonal by Löwdin's method, and our own script averages over energy, so counts and shares are approximate.", "A shell's centre is the mean energy of the middle 80% of its filled states, over all its element's atoms, and its marks are the means around their 10% and 90% points. Its count includes its share of the bonds, so a formally empty shell has one too.", "Energies are from the Fermi level, and states are counted down to −12 eV, or −17 for Nd 5d, Ge 4s and Ge 4p. A shell may have gaps between its marks, so its centre is a mean and needn't be a level. Weight in a distant band can pull a mark far out, and the centre too.", "Densities of states are of both spins, and are converged to about 5%, except beside narrow peaks and in dips. Those at the Fermi level are averaged over about 0.1 eV, so beside a steep edge they take in its tail.", "The rest of the states lies in shells that aren't named, such as most elements' outer s, or in no orbital, as between the atoms. Most metals' empty p shells aren't projected on, so their neighbours' counts and shares take in part of that weight.", "The d shell of Nd is wide enough to take in part of the neighbours' states, so its weight in the filled states and at the Fermi level can be too high.", "The remaining notes are on the crystal's structure and ground state.", "Nd is calculated as trivalent, with its 4f electrons held in the core, so their moment and levels are left out. Its PAW file is pslibrary's, regenerated with an added f projector that was set by agreement with VASP."], "caution": "The crystal's structure or ground state is in some doubt; see the notes after the results.", "structure": {"cell": {"a": 10.092, "b": 12.023, "c": 6.048}, "sites": [["Nd", "8j", 0.2311, 0.3673, 0], ["Rh", "4a", 0, 0, 0.25], ["Rh", "8j", 0.1069, 0.6404, 0], ["Ge", "4b", 0.5, 0, 0.25], ["Ge", "8g", 0, 0.2235, 0.25], ["Ge", "8j", 0.1589, 0.1, 0]], "relaxed_in": "r²SCAN", "starting_structure": "a measured one from the Crystallography Open Database"}, "values": {"filled_shells": {"Nd 5d": {"electrons_per_atom": 2.2, "centre_eV": -2.67, "lower_mark_eV": -8.0, "upper_mark_eV": -0.4}, "Rh 4d": {"electrons_per_atom": 8.4, "centre_eV": -2.89, "lower_mark_eV": -4.9, "upper_mark_eV": -1.2}, "Ge 4s": {"electrons_per_atom": 1.4, "centre_eV": -9.03, "lower_mark_eV": -11.3, "upper_mark_eV": -4.5}, "Ge 4p": {"electrons_per_atom": 2.7, "centre_eV": -3.46, "lower_mark_eV": -7.0, "upper_mark_eV": -0.8}}, "states_at_the_fermi_level_per_eV_per_atom": 0.42, "mean_states_per_eV_per_atom_in_ranges_from_the_fermi_level": {"−1.5 to 0 eV": 0.53, "−0.3 to 0 eV": 0.52, "0 to 0.3 eV": 0.44, "0 to 1.5 eV": 0.31}, "shares_at_the_fermi_level_percent": {"Rh 4d": 35, "Ge 4p": 32, "Nd 5d": 24, "Ge 4s": 4, "the rest": 5}, "states_at_the_fermi_level_per_eV_per_atom_of_its_element": {"Nd 5d": 0.51, "Rh 4d": 0.49, "Ge 4s": 0.035, "Ge 4p": 0.27}}, "ground_state": {"method": "r²SCAN", "program": "our DFT code", "energy_above_hull_meV_per_atom": 0, "magnetic_order_without_4f_moments": "antiferromagnetic", "kind_of_order_is_decided_in_this_method": false}, "notes_on_the_results": {"notes": ["Within 1.5 eV of the Fermi level the density of states, per eV and atom and averaged over about 0.1 eV, is highest (0.82) at the lower end of that range. Within 1.5 eV of the Fermi level it is lowest (0.20) at +0.50 eV.", "The remaining notes are on the crystal's structure and ground state.", "The crystal's relaxation began in space group C2/c with 20 atoms in the primitive cell, and ended within 0.03 Å of the higher symmetry of space group Ibam.", "The magnetic order is undecided, since the lowest states are too close to rank with confidence. DFT often gives a metal weak moments, outside its 4f shells, that the real one lacks, so this one's may not be real. In the real crystal, ordered 4f spins can induce such weak moments, and set their order."]}, "run_times": {"this_property": ["Our DFT code, r²SCAN single point with density of states (40 atoms, 105 k-points, 540-point k-mesh for the density of states, spin-polarised): 34 min on 16 vCPUs (AMD EPYC)."]}}